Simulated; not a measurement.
{"formula": "FeVO4", "space_group": "I-4", "property": "refractive index and optical absorption", "method": {"name": "r²SCAN+U by independent particles, moved to HSE06's gap, without excitons, local fields, phonons or spin–orbit coupling", "program": "dft", "known_error": "We have no test on magnets, and in our tests on 54 other crystals with direct gaps over 1.2 eV, it missed the refractive index measured below the gap by 3% on average."}, "notes": ["In a magnet one shift for all transitions is crude, and those within an ion's own shell, which colour many such crystals, are missing.", "The onsets share the error of HSE06's gap. In our tests on 44 magnetic insulators of 3d metals, HSE06 missed the measured gap, mostly an edge of absorption, by 0.7 eV on average, and was usually too wide.", "The remaining notes are on the crystal's structure and ground state.", "In our tests on oxides, the gap in r²SCAN with a U missed measured ones by 0.5 eV on average, and was about as often too wide as too narrow.", "r²SCAN+U can choose the wrong magnetic order, or give one to a crystal that really has none."], "caution": "The crystal's structure or ground state is in some doubt; see the notes after the results.", "values": {"refractive_index_at_long_wavelengths": 1.79, "electronic_permittivity": 3.2, "refractive_index_at_589_nm": 1.87, "refractive_index_at_589_nm_by_polarisation": {"across c": 1.86, "along c": 1.88}, "birefringence_at_long_wavelengths": 0.009, "birefringence_at_589_nm": 0.012, "abbe_number": 13, "onset_of_direct_absorption_at_1_per_μm_eV": 3.91, "onset_above_band_gap_eV": 0.0, "onset_of_direct_absorption_at_10_per_μm_eV": 3.99, "direct_absorption_at_589_nm_per_μm": 0, "efficiency_of_an_ideal_solar_cell_0.5_μm_thick_by_direct_absorption_percent": 0.1}, "structure": {"cell": {"a": 5.646, "c": 8.186}, "sites": [["Fe", "2a", 0, 0, 0], ["V", "2c", 0, 0.5, 0.25], ["O", "8g", 0.0645, 0.2615, 0.1302]], "relaxed_in": "r²SCAN+U (U = 2.5 eV on Fe and 1 eV on V)", "starting_structure": "a calculated one from the Alexandria database"}, "ground_state": {"method": "r²SCAN+U", "program": "dft", "energy_above_hull_meV_per_atom": 60, "magnetic_order": "antiferromagnetic"}, "notes_on_the_results": {"notes": ["Every transition is moved up by 0.97 eV, which makes the least direct gap 3.91 eV, as in HSE06. That is also its band gap.", "The transition across r²SCAN+U's least direct gap is weak: its Kane energy 2|p|²/m is 0.99 eV, as a mean over polarisations (1.5 across c and 0.00 along c). That is summed over the 2 transitions within about 0.03 eV of the lowest. The first transition at that point whose mean Kane energy is 1 eV or more lies 0.65 eV higher. But absorption is strong just above that gap, so the transition across the least direct gap doesn't describe the edge.", "Some polarisation reaches 1 per μm at 3.91 eV, and at 4.03 eV all of them do, a spread of 0.12 eV. By axis, it is first reached at 3.91 eV across c and 4.03 eV along c.", "Up to 11 eV, the mean ε₂, smoothed by 0.1 eV, has peaks of 4.9 at 4.4 eV, 3.3 at 5.8 eV, 3.2 at 7.0 eV and 1.8 at 10.1 eV.", "The remaining notes are on the crystal's structure and ground state.", "Another structure of this formula, a measured one (COD 1525160) in space group P-1, lies 60 meV per atom below the crystal."]}, "run_times": {"this_property": ["HSE06 single point with band energies (12 atoms, 32 k-points, bands at 1 k-point, spin-polarised): 25 s on 16 vCPUs (Intel Xeon).", "r²SCAN+U single point with independent-particle optics (12 atoms, 150 k-points, 75-point k-mesh for the optics, 123 bands, k·p interpolation between the k-points, spin-polarised): 2.2 min on 4 vCPUs (Intel Xeon).", "r²SCAN+U single point with independent-particle optics (12 atoms, 150 k-points, 1 k-point for the optics, 43 empty bands, spin-polarised): 32 s on 16 vCPUs (Intel Xeon).", "Together these used 24 vCPU-minutes."]}}